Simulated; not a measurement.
{"formula": "C16H4N2S2F6", "space_group": "P-1", "property": "Bader charges", "method": {"name": "r²SCAN+rVV10, with Bader's analysis of the density", "program": "our DFT code", "known_error": "In our tests on over 100 crystals, our DFT code's and VASP's mean charges of an element differed by 0.01 e in the median, and by about 0.3 e at most, in perchlorates, where our DFT code's match a calculation with all the electrons."}, "notes": ["Sites are numbered by element in the order of the structure's list, and are given only where an element's atoms differ by 0.05 e or more.", "A Bader charge is not an oxidation state: in a salt it's usually smaller, and in an alloy it also counts how the atoms share the space.", "Our own script averages the atoms' charges, and gives any maximum of the density on a bond between two like atoms of a non-metal or metalloid to those atoms.", "The remaining notes are on the crystal's structure and ground state.", "In a crystal of molecules, the gap in r²SCAN+rVV10 was typically 35 to 45% narrower than by G₀W₀ in our tests."], "values": {"mean_charges_e": {"C": 0.34, "H": 0.14, "N": -1.25, "S": 0.33, "F": -0.68}, "charges_of_unlike_sites_e": {"C1": 0.38, "C2": 0.49, "C3": 0.05, "C4": 0.08, "C5": 0.06, "C6": 0.55, "C7": 0.56, "C8": 0.51}, "mean_basin_volumes_Å3": {"C": 8.8, "H": 5.7, "N": 17.3, "S": 24.9, "F": 15.1}}, "structure": {"cell": {"a": 3.689, "b": 6.011, "c": 15.706, "alpha": 91.57, "beta": 96.09, "gamma": 94.86}, "sites": [["C", "2i", 0.0582, 0.1108, 0.4932], ["C", "2i", 0.2207, 0.9684, 0.6341], ["C", "2i", 0.255, 0.7226, 0.757], ["C", "2i", 0.3248, 0.9467, 0.1377], ["C", "2i", 0.3494, 0.9304, 0.7227], ["C", "2i", 0.3668, 0.6838, 0.8411], ["C", "2i", 0.4235, 0.1528, 0.1065], ["C", "2i", 0.4401, 0.9107, 0.2224], ["H", "2i", 0.0919, 0.5945, 0.7167], ["H", "2i", 0.1638, 0.8179, 0.0975], ["N", "2i", 0.0305, 0.8096, 0.5845], ["S", "2i", 0.2966, 0.2273, 0.586], ["F", "2i", 0.2737, 0.4873, 0.875], ["F", "2i", 0.3173, 0.1987, 0.0252], ["F", "2i", 0.3401, 0.71, 0.2529]], "relaxed_in": "r²SCAN+rVV10", "starting_structure": "a measured one from the Crystallography Open Database"}, "ground_state": {"method": "r²SCAN+rVV10", "program": "our DFT code", "energy_above_hull_meV_per_atom": 302, "magnetic_order": "none"}, "run_times": {"this_property": ["Our DFT code, r²SCAN+rVV10 single point with Bader charges (30 atoms, 108 k-points): 31 s on 16 vCPUs (Intel Xeon)."]}}